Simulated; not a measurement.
{"series": "On fluorinated α-Al₂O₃(0001), with 10.2 F per nm², a reagent hands one Cl to one Al atom that has 2 already, and leaves with one of the surface's halogen atoms", "what_changes": "the reagent", "about": "These values are gathered from the members' own records, and the series may have further members that aren't given here. A pair of members is compared in the methods that have both. The methods disagree on it if two put it in opposite orders, each by more than any stated margin, and it's otherwise too close to tell if one is within that margin. Signs are counted likewise. A percentage is null where the mean size is within the margin. Agreement between methods doesn't show that they're right.", "quantities": [{"quantity": "the adsorption energy, in eV", "methods_and_checks": ["A model of a step in thermal atomic layer etching. Materials and reagents are varied systematically, so this pair needn't be a known or workable etch. A star marks what is bound to the surface. Each gas is the one written molecule, though some would condense or form dimers, as those of Al and Ga do strongly. Plane-wave PAW DFT on slabs in the DFT code, with no zero-point terms. A learned potential proposed the structures, r²SCAN+rVV10 converged them, and any other method is a single point on those. This sort missed our check against the temperatures at which chlorosilanes begin to exchange Cl for F on fluoride powders, which tests only an order. Over 14 cases, the path's highest point over the free reagent in r²SCAN+rVV10 put 16 of 22 like pairs (73%) in the measured order, where the mark was 75% and chance gives 50%. No other reagent or sort of surface was tested. Si(CH₃)₄, which doesn't react, lay above SiCl₄ on 5 of the 5 fluorides that have both values, where the mark was 5 of 6. No single step's measured barrier was found. RPBE has no dispersion term, so can put a state that dispersion binds, as it does a large adsorbed molecule, far too high. The methods' agreement is therefore also counted without it. A search with twice the effort and another seed led DFT to a highest saddle or a product over 0.1 eV lower in 8 of 28 repeated cases (by up to 1.19 eV), and to another sort of outcome in 3. On bare oxides alone, it found a lower one in 4 of 7. "], "members": [{"member": "BCl₃", "note": "F* + BCl₃ → Cl* + BFCl₂. The gas is bound as an adduct, by its B to the surface's F. Once the gas had left, the ligand moved to another atom. The forms with several ligands are from one search alone. Its starting surface may be metastable. Its own record lists a doubt.", "r²SCAN+rVV10": -0.51, "HSE06-D3(BJ)": -0.53, "rev-vdW-DF2": -0.35, "RPBE": 0.43, "ωB97M-V": -0.53}, {"member": "TiCl₄", "note": "F* + TiCl₄ → Cl* + TiFCl₃. The gas is bound as an adduct, by its Ti to the surface's F. Once the gas had left, the ligand moved to another atom. The forms with several ligands are from one search alone. Its starting surface may be metastable. Its own record lists a doubt.", "r²SCAN+rVV10": -0.85, "HSE06-D3(BJ)": -0.92, "rev-vdW-DF2": -0.64, "RPBE": 0.23, "ωB97M-V": -0.83}], "agreement": {"margin": 0.03, "all methods but RPBE": {"on_each_member's_sign": {"agree": 2, "disagree": 0}, "on_each_pair's_order": {"agree": 1, "disagree": 0}}, "all methods": {"on_each_member's_sign": {"agree": 0, "disagree": 2}, "on_each_pair's_order": {"agree": 1, "disagree": 0}}, "HSE06-D3(BJ) against r²SCAN+rVV10": {"on_each_member's_sign": {"agree": 2, "disagree": 0}, "on_each_pair's_order": {"agree": 1, "disagree": 0}, "mean_difference": -0.045, "mean_absolute_difference_as_percent_of_the_mean_size": 6.6, "mean_absolute_difference_in_changes_between_members_as_percent_of_their_mean_size": 14.7}, "rev-vdW-DF2 against r²SCAN+rVV10": {"on_each_member's_sign": {"agree": 2, "disagree": 0}, "on_each_pair's_order": {"agree": 1, "disagree": 0}, "mean_difference": 0.185, "mean_absolute_difference_as_percent_of_the_mean_size": 27.2, "mean_absolute_difference_in_changes_between_members_as_percent_of_their_mean_size": 14.7}, "ωB97M-V against r²SCAN+rVV10": {"on_each_member's_sign": {"agree": 2, "disagree": 0}, "on_each_pair's_order": {"agree": 1, "disagree": 0}, "mean_difference": 0.0, "mean_absolute_difference_as_percent_of_the_mean_size": 2.9, "mean_absolute_difference_in_changes_between_members_as_percent_of_their_mean_size": 11.8}, "RPBE against r²SCAN+rVV10": {"on_each_member's_sign": {"agree": 0, "disagree": 2}, "on_each_pair's_order": {"agree": 1, "disagree": 0}, "mean_difference": 1.01, "mean_absolute_difference_as_percent_of_the_mean_size": 148.5, "mean_absolute_difference_in_changes_between_members_as_percent_of_their_mean_size": 41.2}}}, {"quantity": "the reaction energy, in eV", "methods_and_checks": ["A model of a step in thermal atomic layer etching. Materials and reagents are varied systematically, so this pair needn't be a known or workable etch. A star marks what is bound to the surface. Each gas is the one written molecule, though some would condense or form dimers, as those of Al and Ga do strongly. Plane-wave PAW DFT on slabs in the DFT code, with no zero-point terms. A learned potential proposed the structures, r²SCAN+rVV10 converged them, and any other method is a single point on those. This sort missed our check against the temperatures at which chlorosilanes begin to exchange Cl for F on fluoride powders, which tests only an order. Over 14 cases, the path's highest point over the free reagent in r²SCAN+rVV10 put 16 of 22 like pairs (73%) in the measured order, where the mark was 75% and chance gives 50%. No other reagent or sort of surface was tested. Si(CH₃)₄, which doesn't react, lay above SiCl₄ on 5 of the 5 fluorides that have both values, where the mark was 5 of 6. No single step's measured barrier was found. RPBE has no dispersion term, so can put a state that dispersion binds, as it does a large adsorbed molecule, far too high. The methods' agreement is therefore also counted without it. A search with twice the effort and another seed led DFT to a highest saddle or a product over 0.1 eV lower in 8 of 28 repeated cases (by up to 1.19 eV), and to another sort of outcome in 3. On bare oxides alone, it found a lower one in 4 of 7. "], "members": [{"member": "BCl₃", "note": "F* + BCl₃ → Cl* + BFCl₂. Once the gas had left, the ligand moved to another atom. A first search with the ligand held on the reacting atom put it 1.4 eV higher in r²SCAN+rVV10. The forms with several ligands are from one search alone. Its starting surface may be metastable. Its own record lists a doubt.", "r²SCAN+rVV10": -0.41, "HSE06-D3(BJ)": -0.47, "rev-vdW-DF2": -0.35, "RPBE": -0.28, "ωB97M-V": -0.45}, {"member": "TiCl₄", "note": "F* + TiCl₄ → Cl* + TiFCl₃. Once the gas had left, the ligand moved to another atom. A first search with the ligand held on the reacting atom put it 1.4 eV higher in r²SCAN+rVV10. The forms with several ligands are from one search alone. Its starting surface may be metastable. Its own record lists a doubt.", "r²SCAN+rVV10": -0.01, "HSE06-D3(BJ)": -0.07, "rev-vdW-DF2": 0.0, "RPBE": 0.01, "ωB97M-V": -0.07}], "agreement": {"margin": 0.03, "all methods but RPBE": {"on_each_member's_sign": {"agree": 1, "disagree": 0, "too_close_to_tell": 1}, "on_each_pair's_order": {"agree": 1, "disagree": 0}}, "all methods": {"on_each_member's_sign": {"agree": 1, "disagree": 0, "too_close_to_tell": 1}, "on_each_pair's_order": {"agree": 1, "disagree": 0}}, "HSE06-D3(BJ) against r²SCAN+rVV10": {"on_each_member's_sign": {"agree": 1, "disagree": 0, "too_close_to_tell": 1}, "on_each_pair's_order": {"agree": 1, "disagree": 0}, "mean_difference": -0.06, "mean_absolute_difference_as_percent_of_the_mean_size": 28.6, "mean_absolute_difference_in_changes_between_members_as_percent_of_their_mean_size": 0.0}, "rev-vdW-DF2 against r²SCAN+rVV10": {"on_each_member's_sign": {"agree": 1, "disagree": 0, "too_close_to_tell": 1}, "on_each_pair's_order": {"agree": 1, "disagree": 0}, "mean_difference": 0.035, "mean_absolute_difference_as_percent_of_the_mean_size": 16.7, "mean_absolute_difference_in_changes_between_members_as_percent_of_their_mean_size": 12.5}, "ωB97M-V against r²SCAN+rVV10": {"on_each_member's_sign": {"agree": 1, "disagree": 0, "too_close_to_tell": 1}, "on_each_pair's_order": {"agree": 1, "disagree": 0}, "mean_difference": -0.05, "mean_absolute_difference_as_percent_of_the_mean_size": 23.8, "mean_absolute_difference_in_changes_between_members_as_percent_of_their_mean_size": 5.0}, "RPBE against r²SCAN+rVV10": {"on_each_member's_sign": {"agree": 1, "disagree": 0, "too_close_to_tell": 1}, "on_each_pair's_order": {"agree": 1, "disagree": 0}, "mean_difference": 0.075, "mean_absolute_difference_as_percent_of_the_mean_size": 35.7, "mean_absolute_difference_in_changes_between_members_as_percent_of_their_mean_size": 27.5}}}]}